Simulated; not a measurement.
{"formula": "NaBa2CeF8", "space_group": "I-4m2", "property": "orbital make-up of the electronic states", "method": {"name": "r²SCAN+U (U = 1 eV on Ce), with Löwdin's projections of the states", "program": "dft", "known_error": "We haven't tested it with a U on an f shell, and without a U another choice of orbitals often changes a share by 10 to 60% of itself, and typically moves a centre by 0.1 eV, or by 0.3 for an early metal's d and 0.7 for a metal's p."}, "notes": ["The DFT code projects the states on free atoms' orbitals, made orthogonal by Löwdin's method, and our own script averages over energy, so counts and shares are approximate.", "A shell's centre is the mean energy of the middle 80% of its filled states, over all its element's atoms, and its marks are the means around their 10% and 90% points. Its count includes its share of the bonds, so a formally empty shell has one too.", "What a shell has below the lowest energy that is counted, as in the 2s bands of N, O and F, is left out, so its count can be short.", "Energies are from the valence-band top, and states are counted down to −12 eV, or −17 for Ba 5p. A shell may have gaps between its marks, so its centre is a mean and needn't be a level. Weight in a distant band can pull a mark far out, and the centre too.", "The U lowers the filled states of the shell that it acts on and raises the empty ones, so these figures depend on its size.", "The shares of the highest filled and the lowest empty state are means over any states that are degenerate with them. Those within 0.3 eV can differ, since a flatter band nearby can outweigh that state.", "Most metals' empty p shells aren't projected on, so their neighbours' counts and shares take in part of that weight.", "The empty d shell of Ba is projected on for the shares, and not for the counts.", "The d shells of Ba and Ce are wide enough to take in part of the neighbours' states, so their weight in the filled states can be too high.", "These states are calculated without spin–orbit coupling, which would split Ba 5p and Ce 4f.", "The remaining notes are on the crystal's structure and ground state.", "In our tests on UO₂, CeO₂ and CeF₃, the gap in r²SCAN+U was about 1 to 3 eV too narrow (against the measured gaps in Chen and Kaltsoyannis, J. Phys. Chem. C 126, 11426, 2022; Lukens et al., Chemical Science, 2023; and Itoh et al., Journal of Luminescence, 2009).", "r²SCAN+U can choose the wrong magnetic order, or give one to a crystal that really has none."], "caution": "The crystal's structure or ground state is in some doubt; see the notes after the results.", "values": {"filled_shells": {"Ba 5p": {"electrons_per_atom": 5.9, "centre_eV": -12.38, "lower_mark_eV": -12.5, "upper_mark_eV": -10.6}, "Ce 5d": {"electrons_per_atom": 0.9, "centre_eV": -5.9, "lower_mark_eV": -6.1, "upper_mark_eV": -5.3}, "Ce 4f": {"electrons_per_atom": 1.2, "centre_eV": -0.37, "lower_mark_eV": -4.5, "upper_mark_eV": 0.0}, "F 2p": {"electrons_per_atom": 5.6, "centre_eV": -5.14, "lower_mark_eV": -6.0, "upper_mark_eV": -4.5}}, "shares_within_0.3_eV_of_the_valence_band_top_percent": {"Ce 4f": 98, "F 2p": 2}, "shares_within_0.3_eV_of_the_conduction_band_bottom_percent": {"Ce 4f": 98, "F 2p": 2}, "shares_of_the_highest_filled_state_percent": {"Ce 4f": 98, "F 2p": 2}, "shares_of_the_lowest_empty_state_percent": {"Ce 4f": 97, "Ba 5d": 1, "F 2p": 1}, "other_spins_edge_below_the_valence_band_top_eV": 4.32, "other_spins_edge_above_the_conduction_band_bottom_eV": 0.81, "top_and_bottom_have_opposite_spins": false}, "structure": {"cell": {"a": 5.958, "c": 11.833}, "sites": [["Na", "2a", 0, 0, 0], ["Ba", "2b", 0, 0, 0.5], ["Ba", "2c", 0, 0.5, 0.25], ["Ce", "2d", 0, 0.5, 0.75], ["F", "16j", 0.2301, 0.262, 0.8693]], "relaxed_in": "r²SCAN+U (U = 1 eV on Ce)", "starting_structure": "a calculated one from the Alexandria database"}, "ground_state": {"method": "r²SCAN+U", "program": "dft", "energy_above_hull_meV_per_atom": 48, "magnetic_order": "ferromagnetic", "kind_of_order_is_decided_in_this_method": false}, "notes_on_the_results": {"notes": ["The highest energy at which Ba 5p holds most of the states is −12.20 eV, and the next band begins 5.80 eV above that.", "The remaining notes are on the crystal's structure and ground state.", "The magnetic order is undecided, since the lowest states are too close to rank with confidence.", "An order of the f orbitals strains the crystal by up to 0.4% and shifts atoms by up to 0.04 Å, which is averaged out in the structure that is given.", "The electrons with a U may settle in several states, and this is the lowest that a search found in this cell."]}, "run_times": {"this_property": ["r²SCAN+U single point with density of states, 2 runs (12 atoms, 5×5×5 k-mesh, 11×11×11 k-mesh for the density of states, spin-polarised): 3.4 to 3.6 min each on 16 vCPUs (Intel Xeon).", "Of these, the runs added for the analysis of the shells (methods run: r²SCAN+U) used 55 vCPU-minutes.", "Of these, the runs added for the analysis of the band edges (methods run: r²SCAN+U) used 58 vCPU-minutes.", "A calculation may also rest on runs that weren't added for it."]}}